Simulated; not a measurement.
{"formula": "C10H9BrN2O3", "space_group": "P-1", "property": "orbital make-up of the electronic states", "method": {"name": "r²SCAN+rVV10, with Löwdin's projections of the states", "program": "our DFT code", "known_error": "In our tests on 61 crystals, our DFT code and VASP agreed within 0.05 eV on a centre and 1 point on a share nine times in ten, but another choice of orbitals often changes a share by 10 to 60% of itself, and typically moves a centre by 0.1 eV, or by 0.3 for an early metal's d and 0.7 for a metal's p."}, "notes": ["Our DFT code projects the states on free atoms' orbitals, made orthogonal by Löwdin's method, and our own script averages over energy, so counts and shares are approximate.", "A shell's centre is the mean energy of the middle 80% of its filled states, over all its element's atoms, and its marks are the means around their 10% and 90% points. Its count includes its share of the bonds, so a formally empty shell has one too.", "Energies are from the valence-band top, and states are counted down to −12 eV. A shell may have gaps between its marks, so its centre is a mean and needn't be a level. Weight in a distant band can pull a mark far out, and the centre too.", "The shares of the highest filled and the lowest empty state are means over any states that are degenerate with them. Those within 0.3 eV can differ, since a flatter band nearby can outweigh that state.", "The rest of the states lies in shells that aren't named, such as most elements' outer s, or in no orbital, as between the atoms.", "These states are calculated without spin–orbit coupling, which would split Br 4p.", "The remaining notes are on the crystal's structure and ground state.", "In a crystal of molecules, the gap in r²SCAN+rVV10 was typically 35 to 45% narrower than by G₀W₀ in our tests."], "caution": "Some of these results are doubtful; see the notes after them.", "structure": {"cell": {"a": 6.954, "b": 6.807, "c": 11.019, "alpha": 77.06, "beta": 86.83, "gamma": 78.32}, "sites": [["C", "2i", 0.01, 0.2466, 0.0521], ["C", "2i", 0.0559, 0.7132, 0.7368], ["C", "2i", 0.0771, 0.2419, 0.1698], ["C", "2i", 0.0893, 0.7432, 0.3766], ["C", "2i", 0.1269, 0.1865, 0.6399], ["C", "2i", 0.1907, 0.7047, 0.9732], ["C", "2i", 0.2155, 0.17, 0.7596], ["C", "2i", 0.2551, 0.6635, 0.7629], ["C", "2i", 0.3232, 0.6596, 0.8801], ["C", "2i", 0.4305, 0.1083, 0.7756], ["H", "2i", 0.0023, 0.7202, 0.6451], ["H", "2i", 0.1182, 0.5813, 0.4254], ["H", "2i", 0.1408, 0.831, 0.4352], ["H", "2i", 0.1708, 0.7565, 0.2893], ["H", "2i", 0.2324, 0.1991, 0.1902], ["H", "2i", 0.2422, 0.7064, 0.0638], ["H", "2i", 0.296, 0.1533, 0.981], ["H", "2i", 0.4795, 0.6231, 0.898], ["H", "2i", 0.4381, 0.0764, 0.6097], ["O", "2i", 0.2315, 0.1444, 0.5501], ["O", "2i", 0.4662, 0.9453, 0.3199], ["O", "2i", 0.4892, 0.8954, 0.1271], ["N", "2i", 0.0914, 0.2135, 0.8493], ["N", "2i", 0.149, 0.2018, 0.9603], ["Br", "2i", 0.4413, 0.6016, 0.638]], "relaxed_in": "r²SCAN+rVV10", "starting_structure": "a measured one from the Crystallography Open Database"}, "values": {"filled_shells": {"C 2p": {"electrons_per_atom": 2.6, "centre_eV": -5.32, "lower_mark_eV": -9.7, "upper_mark_eV": -1.4}, "H 1s": {"electrons_per_atom": 0.6, "centre_eV": -6.07, "lower_mark_eV": -10.2, "upper_mark_eV": -3.5}, "O 2p": {"electrons_per_atom": 4.6, "centre_eV": -4.22, "lower_mark_eV": -8.6, "upper_mark_eV": -1.2}, "N 2p": {"electrons_per_atom": 3.1, "centre_eV": -5.71, "lower_mark_eV": -10.2, "upper_mark_eV": -1.3}, "Br 4p": {"electrons_per_atom": 5.0, "centre_eV": -2.59, "lower_mark_eV": -5.8, "upper_mark_eV": -1.3}}, "shares_within_0.3_eV_of_the_valence_band_top_percent": {"C 2p": 61, "Br 4p": 17, "N 2p": 15, "O 2p": 6, "the rest": 1}, "shares_within_0.3_eV_of_the_conduction_band_bottom_percent": {"N 2p": 42, "C 2p": 38, "O 2p": 14, "H 1s": 1, "Br 4p": 1, "the rest": 3}, "shares_of_the_highest_filled_state_percent": {"C 2p": 60, "Br 4p": 20, "N 2p": 15, "O 2p": 4, "the rest": 1}, "shares_of_the_lowest_empty_state_percent": {"N 2p": 45, "C 2p": 36, "O 2p": 13, "H 1s": 2, "Br 4p": 1, "the rest": 3}}, "ground_state": {"method": "r²SCAN+rVV10", "program": "our DFT code", "energy_above_hull_meV_per_atom": 301, "magnetic_order": "none"}, "notes_on_the_results": {"notes": ["What a shell has below the lowest energy that is counted, as in the 2s bands of N, O and F, is left out, so its count can be short. That limit may run through a band here, so the marks and centres of H 1s and N 2p may depend on it.", "The remaining notes are on the crystal's structure and ground state.", "Its volume ends 8% smaller than in the measured structure from which it began. The calculation leaves out thermal and zero-point expansion."]}, "run_times": {"this_property": ["Our DFT code, r²SCAN+rVV10 single point with density of states (50 atoms, 48 k-points, 432-point k-mesh for the density of states): 2.6 min on 16 vCPUs (Intel Xeon)."]}}